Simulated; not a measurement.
{"molecule": "Rh(Me-amd)(CO)2", "what": "The cross section and rate for the ionisation of dicarbonyl(N,N'-dimethylacetamidinato)rhodium by electrons, with its polarisability, in the gas", "formula": "C6H9N2O2Rh", "ligands": {"Me-amd": "N,N'-dimethylacetamidinato", "CO": "carbonyl"}, "about": "Each species is calculated as one molecule in vacuum, in its lowest form found. Molecules are chosen to fill series, and some have never been made.", "series": ["The ions of M(Me-amd)(CO)2, in the gas", "The ions of Rh(CO)2X, in the gas", "The ions of Rh(Me-amd)(CO)ₙ, in the gas"], "method": {"structure": "The lowest form found of the neutral, a singlet, from starts that the learned potential OrbMol-v2 proposed. It was relaxed in ωB97X-D3(BJ), in PySCF.", "cross_section": "The binary-encounter-Bethe (BEB) model of Kim and Rudd (Phys. Rev. A 50, 3954), a formula with no fitted constant, on the binding and kinetic energies of Hartree–Fock orbitals from PySCF 2.15.1. Those are in def2-TZVP. The level with the largest share (99%) of the orbital that ωB97X-D3(BJ)'s ion lacks is moved to ωB97M-V's vertical ionisation energy, as is any that lies above that, and the others keep Hartree–Fock's energies, which are often too deep. The rates depend strongly on those levels, so they're rougher than the peak. It's the total over all the ions that a collision gives, but leaves out excitation followed by autoionisation. Orbitals of like energies are listed together. Atoms beyond Ne have that basis uncontracted, and SBKJC core potentials, after Huo and Kim (Chem. Phys. Lett. 319, 576). Ionisation from those cores is left out.", "on_G₀W₀'s_levels": "The same sum, on ωB97X-D3(BJ)'s orbitals in that basis, with their binding energies from PySCF's G₀W₀ (density-fitted, by analytic continuation), and with no level moved. Each estimates a band of the photoelectron spectrum, without spin–orbit coupling, though beyond about 20 eV a real band often breaks up into satellites. Levels that DFT puts deeper than 40 eV only keep DFT's energies, and are marked so. A level's make-up is Löwdin's, in the free atoms' orbitals.", "dipole_and_polarisability": "ωB97M-V without its VV10 term, in PySCF, with all electrons in x2c-TZVPPall and diffuse functions. The polarisability is the electronic part alone, from the dipole in small static fields."}, "checks_against_measurements": ["On 1 measured peak cross section of a transition metal's compound, BEB on Hartree–Fock's levels is off by 0.30 Å² (2.0%), but that is too few to judge. BEB on G₀W₀'s levels is off by 9.7%.", "The rates, and the cross sections away from the peak, aren't checked.", "On 23 measured first photoelectron bands of transition metals' compounds (mostly closed shells), G₀W₀ is off by a mean of 0.25 eV (2.6%) and at most 0.7 eV, which passes the limit of 5% that was set beforehand. Their deeper levels aren't checked.", "On 16 measured polarisabilities (of hydrides, halides, three metallocenes and OsO4), ωB97M-V is off by a mean of 0.31 Å³ (3.6%), which passes the limit of 6% that was set beforehand, as do its trends. It had no case like this one, so this counts as unchecked."], "vertical_ionisation_energy_eV": {"ωB97M-V": 7.59, "PBE0-D3(BJ)": 7.52, "r²SCAN-D4": 7.47, "B2GP-PLYP-D3(BJ)": 7.84}, "Hartree–Fock_orbitals_[binding_eV,kinetic_eV,electrons]": [[8.5, 50.1, 2, "moved to the ionisation energy"], [9.5, 62.0, 2], [10.2, 65.4, 2], [11.3, 66.3, 2], [11.4, 53.4, 2], [11.9, 66.1, 2], [12.3, 45.1, 2], [13.1, 39.2, 2], [14.6, 38.8, 2], [15.1, 31.6, 2], [15.4, 28.4, 4], [15.9, 27.2, 2], [17.1, 28.3, 2], [17.1, 53.0, 2], [17.6, 42.4, 2], [17.6, 50.3, 8], [18.1, 38.9, 2], [18.5, 46.4, 2], [19.5, 43.7, 2], [22.0, 68.0, 4], [23.9, 41.7, 2], [26.1, 37.7, 2], [27.3, 38.5, 2], [31.2, 50.0, 2], [34.5, 49.1, 2], [41.0, 77.5, 4], [64.2, 64.8, 6], [101.7, 43.3, 2], [307.6, 436.0, 12], [422.6, 601.9, 4], [562.0, 794.4, 4]], "BEB_cross_section_Å²": {"8 eV": 0.0746, "10 eV": 0.501, "12 eV": 1.28, "15 eV": 3.09, "20 eV": 7.36, "30 eV": 14.9, "50 eV": 21.7, "70 eV": 23.7, "100 eV": 23.8, "200 eV": 19.7, "500 eV": 12.0, "1000 eV": 7.38}, "its_peak": {"eV": 84, "Å²": 24.0}, "BEB_rate_coefficient_for_Maxwellian_electrons_m³_per_s": {"kT = 2 eV": {"value": 7.5e-16, "with_the_methods'_highest_and_lowest_ionisation_energies": [6.8e-16, 7.9e-16]}, "kT = 3 eV": {"value": 4.9e-15, "with_the_methods'_highest_and_lowest_ionisation_energies": [4.6e-15, 5e-15]}, "kT = 5 eV": {"value": 2.9e-14, "with_the_methods'_highest_and_lowest_ionisation_energies": [2.8e-14, 2.9e-14]}, "kT = 10 eV": {"value": 1.5e-13, "with_the_methods'_highest_and_lowest_ionisation_energies": [1.5e-13, 1.5e-13]}}, "on_G₀W₀'s_levels": {"G₀W₀_levels_[binding_eV,kinetic_eV,electrons,make-up]": [[7.8, 54.4, 2, "68% N 2p"], [7.9, 62.3, 2, "74% Rh 4d"], [8.7, 66.9, 2, "67% Rh 4d"], [9.4, 64.1, 2, "72% Rh 4d"], [9.9, 61.9, 2, "54% Rh 4d"], [10.3, 57.7, 2, "34% N 2p, 32% Rh 4d"], [11.2, 46.4, 2, "47% N 2p"], [12.0, 37.6, 2, "38% C 2p, 27% N 2p"], [13.7, 38.9, 2, "52% C 2p, 23% H 1s"], [14.2, 33.6, 2, "53% C 2p, 32% H 1s"], [14.5, 29.4, 4, "58% C 2p, 32% H 1s"], [14.9, 28.5, 2, "53% C 2p, 30% H 1s"], [15.5, 47.5, 2, "38% C 2p, 30% O 2p"], [15.6, 53.5, 8, "52% O 2p, 29% C 2p"], [15.8, 32.5, 2, "50% C 2p"], [15.9, 48.3, 2, "48% O 2p, 38% C 2p"], [16.4, 36.8, 2, "41% C 2p, 24% N 2p"], [16.5, 41.7, 2, "40% C 2p, 20% N 2p"], [17.5, 45.0, 2, "34% C 2p"], [18.8, 65.9, 4, "42% O 2p, 24% C 2s"], [21.3, 43.3, 2, "31% C 2s, 30% H 1s"], [23.1, 38.7, 2, "39% C 2s, 25% H 1s"], [23.9, 39.7, 2, "50% C 2s, 26% H 1s"], [26.6, 50.8, 2, "44% N 2s, 24% C 2p"], [29.2, 50.0, 2, "41% N 2s, 33% C 2s"], [34.6, 78.7, 4, "57% O 2s"], [55.8, 65.5, 2, "100% Rh 4p", "DFT's"], [57.0, 65.1, 4, "98% Rh 4p", "DFT's"], [90.0, 43.9, 2, "96% Rh 4s", "DFT's"], [281.4, 435.5, 12, "99% C 1s", "DFT's"], [392.0, 601.4, 4, "100% N 1s", "DFT's"], [525.1, 793.7, 4, "100% O 1s", "DFT's"]], "BEB_cross_section_Å²": {"8 eV": 0.0535, "10 eV": 0.906, "12 eV": 2.31, "15 eV": 4.77, "20 eV": 10.5, "30 eV": 19.1, "50 eV": 26.4, "70 eV": 28.3, "100 eV": 28.0, "200 eV": 22.9, "500 eV": 13.7, "1000 eV": 8.42}, "its_peak": {"eV": 79, "Å²": 28.4}, "BEB_rate_coefficient_for_Maxwellian_electrons_m³_per_s": {"kT = 2 eV": 1.2e-15, "kT = 3 eV": 7.6e-15, "kT = 5 eV": 4.2e-14, "kT = 10 eV": 2e-13}, "agreement": "Its first level, at 7.75 eV, is 2% above ωB97M-V's vertical ionisation energy. Its peak is 19% above that on Hartree–Fock's levels, and its rate at kT = 3 eV is 54% above theirs."}, "in_ωB97M-V": {"dipole_moment_D": 3.59, "mean_polarisability_Å³": 19.4}, "atoms_in_ωB97X-D3(BJ)_Å": "Rh 0.000 0.000 0.000; C 0.516 -2.256 -2.304; N -0.093 -1.758 -1.091; C -0.144 -2.459 0.037; C 0.260 -3.899 0.188; N -0.552 -1.697 1.050; C -0.461 -2.133 2.425; H 0.033 -3.187 -2.650; H 0.385 -1.509 -3.099; H 1.600 -2.448 -2.199; H -0.467 -4.436 0.814; H 0.337 -4.404 -0.782; H 1.238 -3.957 0.691; H -1.015 -3.074 2.591; H -0.911 -1.370 3.075; H 0.582 -2.289 2.761; C 0.550 1.227 -1.296; O 0.900 1.944 -2.114; C -0.021 1.298 1.342; O -0.036 2.059 2.194", "run_times": ["ωB97X-D3(BJ) relaxations of a neutral species, with its vibrations, and its single points in four functionals and with spin–orbit coupling, and its ions at that structure, its Hartree–Fock orbitals and its dipole in small fields, in PySCF (20 atoms): 1,142 s on 16 vCPUs (AMD EPYC).", "ωB97X-D3(BJ) single points of a neutral and its cation, with the neutral's Hartree–Fock orbitals and G0W0 levels, in PySCF (20 atoms): 410 s on 16 vCPUs (AMD EPYC)."]}